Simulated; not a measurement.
{"formula": "ZnSc2Te4", "space_group": "Fd-3m", "property": "band gap", "method": {"name": "HSE06, without phonons or spin–orbit coupling, but for the values that name the coupling", "program": "dft", "known_error": "In our tests on 27 semiconductors to which it gave under 1 eV, HSE06 missed the measured gap by 0.2 eV on average."}, "notes": ["The change that spin–orbit coupling makes to the gap is from HSE06 made self-consistent with it.", "In our tests on 16 gaps under 4 eV, HSE06 with the coupling was 0.2 eV narrower than measured on average, and it can be 1 eV narrower in an ionic crystal."], "caution": "Some of these results are doubtful; see the notes after them.", "structure": {"origin_choice": 2, "cell": {"a": 11.831}, "sites": [["Zn", "8a", 0.125, 0.125, 0.125], ["Sc", "16d", 0.5, 0.5, 0.5], ["Te", "32e", 0.2537, 0.2537, 0.2537]], "relaxed_in": "r²SCAN+rVV10", "starting_structure": "a calculated one from the Alexandria database"}, "values": {"band_gap_eV": 0.19, "gap_type": "direct", "valence_top_at": "Γ", "conduction_bottom_at": "Γ", "least_direct_gap_eV": 0.19, "band_gap_with_spin_orbit_eV": 0.0}, "ground_state": {"method": "r²SCAN+rVV10", "program": "dft", "energy_above_hull_meV_per_atom": 17, "band_gap_eV": 0.0, "band_gap_with_spin_orbit_eV": 0.0, "magnetic_order": "none"}, "notes_on_the_results": {"notes": ["With the coupling, any gap is under 0.05 eV.", "The remaining notes are on the crystal's structure and ground state.", "The ground state's bands, in r²SCAN+rVV10, touch or overlap only slightly, and that functional can close a real gap."]}, "run_times": {"this_property": ["HSE06 single point with band energies, 6 runs (14 atoms): from 23 s (3×3×3 k-mesh, bands at 1 k-point) to 51 s (4×4×4 k-mesh, bands at 2 k-points) on 16 vCPUs, summing to 3.6 min.", "HSE06+SOC single point with band energies (14 atoms, 3×3×3 k-mesh, bands at 1 k-point): 2.5 min on 16 vCPUs (AMD EPYC).", "Together these used 98 vCPU-minutes."]}}